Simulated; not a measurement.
{"material": "amorphous Zn₅₄Sn₄₆ oxide", "family": "amorphous oxide semiconductors", "design": {"base": "Zn", "second": "Sn", "second_percent": 46, "third": null, "third_percent": 0, "fourth": null, "fourth_percent": 0}, "nominal_atomic_percent": {"O": 59.35, "Sn": 18.7, "Zn": 21.95}, "method": "One cell of this glass, which learned potentials quenched from the melt and DFT then relaxed. One cell's values scatter about the glass's. Springs kept the hot anions from pairing. So fast a quench leaves more disorder than a real glass has, and the composition may really crystallise or unmix. VASP then calculated the cells in r²SCAN+rVV10 at one k-point, without spin. A cell counts as relaxed if no force is over 0.15 eV/Å. A learned potential proposes how the ions follow a strain or a field, and directions in which it slides are pinned. That can leave one cell's modulus a fifth too high. The moduli are Voigt's averages, an upper bound. Neighbours are counted within 1.32 times the cation's usual distance to its three nearest anions, and their means are over the cations. The mean bond length averages each kind of bond's median. The formation energy is from the elements' crystals and molecules, whose runs had their own cutoff and k-meshes, with no correction. The electrons' responses are plain r²SCAN's. The spectrum is of independent electrons on a finer mesh, with the empty bands raised by HSE06's shift. Tauc's line is fitted where α is 30,000 to 200,000 per cm, and no gap is given where it ends well below the cells' lowest transitions. The index is at 633 nm, from ε∞ in a finite field, with that spectrum's dispersion.", "check_against_measurements": {"summary": "Against measurements on dense films and bulk glasses of oxides and oxynitrides, this method's mean error, and its root-mean-square error in a change, were: density 1% low and 5% (45 cases); Young's modulus 18% low and 21% (29 cases); index 1% high and 3% (34 cases); dielectric constant κ 3% low and 37% (76 cases); Tauc gap 13% low and 23% (31 cases, and 1 with no value). Over amorphous materials of all sorts, they were 1% high and 2% for 50 bond lengths, and 1% high and 13% for 53 coordination numbers. No formation energy or thermal conductivity was compared.", "properties": {"density": {"bar": "met", "least_change_taken_as_resolved": "12%"}, "Young's modulus": {"bar": "missed, with an error in a change of 21% (23% among films), against a bar of 11% and 64% for predicting no change", "least_change_taken_as_resolved": "26%"}, "refractive index": {"bar": "missed, with an error in a change of 4.1% among films, against a bar of 3.5% and 19% for predicting no change", "least_change_taken_as_resolved": "7%"}, "dielectric constant κ": {"bar": "missed, with an error in a change of 37% (45% among films), against a bar of 15% and 90% for predicting no change", "least_change_taken_as_resolved": "57%"}, "mean bond length": {"bar": "missed, with an error in a change of 2.7% among films, against a bar of 2% and 22% for predicting no change", "least_change_taken_as_resolved": "4%"}, "mean coordination number": {"bar": "missed, with an error in a change of 13% (15% among films), against a bar of 10% and 69% for predicting no change", "least_change_taken_as_resolved": "17%"}}}, "atoms_in_the_cell": {"O": 60, "Sn": 19, "Zn": 22}, "density_g_per_cm3": 6.3, "youngs_modulus_gpa": 115.687, "mean_coordination": 5.122, "mean_bond_length_angstrom": 2.042, "formation_energy_ev_per_atom": -1.667, "bulk_modulus_gpa": 104.155, "shear_modulus_gpa": 43.992, "failures": [], "structure_from_the_learned_potential": {"cubic_cell_side_angstrom": 10.721, "positions_angstrom": {"O": [[4.5, 10.24, 10.445], [1.412, 3.04, 10.088], [9.777, 6.523, 3.844], [6.917, 0.474, 4.612], [9.565, 10.668, 6.924], [4.304, 8.648, 7.793], [6.667, 9.828, 6.923], [1.224, 1.035, 7.343], [6.594, 4.058, 1.137], [1.549, 9.098, 7.452], [9.769, 0.681, 9.621], [3.108, 3.388, 4.736], [8.28, 3.31, 9.586], [3.849, 6.358, 9.214], [1.682, 5.391, 0.59], [4.06, 6.493, 3.346], [10.334, 8.606, 9.515], [8.3, 2.205, 6.333], [6.355, 6.938, 7.288], [1.517, 6.287, 8.207], [2.903, 3.316, 7.564], [3.903, 0.732, 7.616], [4.071, 5.674, 6.213], [7.484, 6.257, 2.402], [4.09, 4.094, 1.772], [1.89, 6.936, 4.99], [3.324, 1.595, 1.376], [10.465, 3.318, 7.696], [3.396, 0.842, 4.859], [5.508, 1.931, 3.205], [4.46, 2.609, 9.953], [1.883, 0.279, 9.722], [5.089, 6.76, 0.746], [8.194, 9.247, 1.104], [1.385, 9.508, 4.563], [9.798, 5.459, 9.356], [0.794, 10.171, 1.469], [6.641, 0.991, 0.956], [7.585, 6.441, 10.23], [5.751, 2.977, 6.327], [1.718, 7.483, 2.199], [6.158, 4.701, 4.269], [4.301, 9.05, 4.907], [7.289, 7.932, 4.767], [1.035, 2.234, 2.236], [3.551, 9.748, 2.462], [9.35, 0.897, 2.372], [2.404, 8.419, 10.528], [9.412, 9.324, 4.006], [9.774, 7.792, 6.699], [8.446, 3.316, 3.743], [9.826, 7.302, 1.287], [1.526, 4.689, 3.122], [0.237, 1.612, 4.559], [9.84, 4.391, 1.494], [6.471, 8.732, 9.631], [6.591, 1.004, 8.892], [8.016, 5.082, 6.235], [5.995, 4.726, 8.489], [6.221, 9.576, 2.665]], "Sn": [[5.33, 10.244, 8.422], [10.309, 1.85, 6.366], [2.19, 3.505, 1.315], [6.22, 9.741, 0.669], [2.772, 1.896, 8.895], [6.928, 2.552, 4.748], [0.275, 5.964, 2.261], [8.387, 7.979, 2.928], [2.918, 5.288, 4.543], [5.818, 6.681, 9.356], [2.666, 7.917, 8.593], [2.702, 10.452, 0.759], [5.959, 5.031, 6.434], [0.225, 10.26, 8.437], [4.923, 10.695, 3.834], [5.214, 2.429, 1.165], [8.348, 4.769, 0.239], [5.589, 5.522, 2.327], [2.802, 8.285, 3.73]], "Zn": [[7.561, 0.529, 2.699], [0.588, 8.409, 0.658], [8.822, 4.349, 7.85], [8.095, 9.735, 5.465], [8.264, 5.196, 4.083], [9.772, 0.195, 0.706], [3.91, 2.332, 6.162], [6.197, 2.871, 8.971], [0.142, 7.984, 5.154], [3.194, 5.101, 7.88], [8.12, 7.071, 6.331], [0.108, 10.584, 3.413], [10.373, 6.98, 8.255], [5.594, 8.301, 6.087], [2.436, 10.402, 6.171], [9.983, 2.693, 2.822], [8.664, 8.02, 10.359], [0.929, 4.912, 9.537], [3.147, 6.763, 0.776], [7.854, 0.698, 7.558], [2.068, 2.017, 3.903], [10.171, 2.543, 9.494]]}}, "structure_relaxed_by_dft": {"cubic_cell_side_angstrom": 10.705, "positions_angstrom": {"O": [[4.489, 10.216, 10.426], [1.403, 3.032, 10.077], [9.765, 6.521, 3.848], [6.907, 0.466, 4.593], [9.54, 10.642, 6.889], [4.299, 8.632, 7.786], [6.637, 9.839, 6.904], [1.217, 1.027, 7.318], [6.585, 4.055, 1.137], [1.547, 9.074, 7.428], [9.744, 0.667, 9.585], [3.115, 3.386, 4.731], [8.264, 3.299, 9.581], [3.843, 6.345, 9.22], [1.683, 5.391, 0.59], [4.053, 6.489, 3.348], [10.32, 8.589, 9.496], [8.282, 2.209, 6.32], [6.351, 6.932, 7.285], [1.517, 6.267, 8.188], [2.887, 3.309, 7.552], [3.894, 0.732, 7.609], [4.071, 5.679, 6.209], [7.473, 6.251, 2.396], [4.088, 4.099, 1.771], [1.879, 6.929, 4.993], [3.323, 1.591, 1.366], [10.452, 3.315, 7.68], [3.402, 0.839, 4.85], [5.48, 1.939, 3.209], [4.454, 2.618, 9.94], [1.876, 0.273, 9.699], [5.097, 6.779, 0.757], [8.19, 9.25, 1.096], [1.387, 9.504, 4.55], [9.783, 5.444, 9.345], [0.787, 10.152, 1.46], [6.607, 0.968, 0.981], [7.576, 6.428, 10.211], [5.748, 2.972, 6.327], [1.708, 7.477, 2.199], [6.146, 4.701, 4.267], [4.295, 9.033, 4.899], [7.284, 7.924, 4.765], [1.044, 2.227, 2.233], [3.552, 9.73, 2.451], [9.343, 0.916, 2.337], [2.398, 8.408, 10.51], [9.405, 9.317, 3.986], [9.758, 7.808, 6.696], [8.426, 3.314, 3.729], [9.798, 7.285, 1.283], [1.52, 4.686, 3.129], [0.235, 1.619, 4.546], [9.835, 4.386, 1.5], [6.471, 8.712, 9.613], [6.59, 0.992, 8.908], [8.009, 5.076, 6.227], [5.982, 4.719, 8.479], [6.212, 9.522, 2.664]], "Sn": [[5.318, 10.234, 8.418], [10.289, 1.847, 6.352], [2.188, 3.509, 1.316], [6.201, 9.707, 0.671], [2.768, 1.897, 8.891], [6.91, 2.547, 4.733], [0.274, 5.961, 2.264], [8.366, 7.972, 2.925], [2.911, 5.284, 4.546], [5.811, 6.668, 9.345], [2.661, 7.901, 8.579], [2.69, 10.437, 0.756], [5.953, 5.025, 6.426], [0.221, 10.236, 8.407], [4.921, 10.672, 3.821], [5.208, 2.429, 1.169], [8.341, 4.765, 0.247], [5.58, 5.521, 2.329], [2.798, 8.272, 3.726]], "Zn": [[7.58, 0.503, 2.695], [0.577, 8.387, 0.65], [8.802, 4.331, 7.838], [8.106, 9.723, 5.473], [8.263, 5.193, 4.09], [9.737, 0.148, 0.684], [3.912, 2.317, 6.159], [6.197, 2.864, 8.961], [0.132, 7.989, 5.139], [3.2, 5.086, 7.88], [8.108, 7.069, 6.339], [0.112, 10.585, 3.389], [10.357, 6.956, 8.234], [5.58, 8.291, 6.086], [2.425, 10.387, 6.154], [9.973, 2.698, 2.813], [8.64, 8.018, 10.325], [0.932, 4.9, 9.521], [3.149, 6.758, 0.772], [7.838, 0.705, 7.55], [2.075, 2.01, 3.899], [10.149, 2.532, 9.491]]}}, "run_times": ["melt and quench on the learned potential PET-MAD-S 1.6 (with VASP's single points, to correct its pressure), 6 runs (98 to 101 atoms): 2,330 to 6,195 s each on 16 vCPUs (AMD EPYC, Intel Xeon).", "r²SCAN+rVV10 relaxation in VASP, 6 runs (98 to 101 atoms): 693 to 2,599 s each on 16 vCPUs (AMD EPYC, Intel Xeon).", "r²SCAN response to a field in VASP, 4 runs (98 to 101 atoms): 2,391 to 3,708 s each on 16 vCPUs (AMD EPYC).", "r²SCAN+rVV10 force constants in VASP, 4 runs (98 to 101 atoms): 1,531 to 8,090 s each on 16 vCPUs (AMD EPYC).", "r²SCAN+rVV10 elastic constants in VASP, 6 runs (98 to 101 atoms): 2,512 to 8,222 s each on 16 vCPUs (AMD EPYC, Intel Xeon).", "HSE06 levels in VASP, 4 runs (98 to 101 atoms): 207 to 397 s each on 16 vCPUs (AMD EPYC, Intel Xeon).", "r²SCAN optical spectrum in VASP, 4 runs (98 to 101 atoms): 1,456 to 2,253 s each on 16 vCPUs (AMD EPYC)."]}